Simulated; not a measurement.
{"series": "Responses to fields and strains: AlN with n Y on cation sites, in a cell of 48 formula units, as a film at 0% strain", "what_changes": "the number n", "about": "These values are gathered from the members' own records, and the series may have further members that aren't given here. A pair of members is compared in the methods that have both. The methods disagree on it if two put it in opposite orders, each by more than any stated margin, and it's otherwise too close to tell if one is within that margin. Signs are counted likewise. A percentage is null where the mean size is within the margin. Agreement between methods doesn't show that they're right.", "quantities": [{"quantity": "the wurtzite phase's static permittivity along c", "methods_and_checks": ["DFT, for one domain at 0 K, from structures that the learned potential PET-MAD proposed. Each functional has its own relaxations. Against measurements, the static permittivity of stress-free cells in r²SCAN+rVV10 had errors of −35 to +15% (9 values) in AlN and its alloys."], "members": [{"member": "n = 0 (Al48N48)", "r²SCAN+rVV10": 9.15, "r²SCAN": 9.17, "PBEsol": 9.8, "LDA": 9.53}, {"member": "n = 4 (Al44Y4N48)", "r²SCAN+rVV10": 10.26, "r²SCAN": 10.29, "PBEsol": 10.96, "LDA": 10.69}, {"member": "n = 8 (Al40Y8N48)", "r²SCAN+rVV10": 11.35, "r²SCAN": 11.4, "PBEsol": 12.12, "LDA": 11.83}, {"member": "n = 16 (Al32Y16N48)", "r²SCAN+rVV10": 13.79, "r²SCAN": 13.89, "PBEsol": 14.58, "LDA": 14.22}], "agreement": {"margin": 0.05, "all methods": {"on_each_member's_sign": {"agree": 4, "disagree": 0}, "on_each_pair's_order": {"agree": 6, "disagree": 0}}, "r²SCAN against r²SCAN+rVV10": {"on_each_member's_sign": {"agree": 4, "disagree": 0}, "on_each_pair's_order": {"agree": 6, "disagree": 0}, "mean_difference": 0.05, "mean_absolute_difference_as_percent_of_the_mean_size": 0.4, "mean_absolute_difference_in_changes_between_members_as_percent_of_their_mean_size": 1.7}, "PBEsol against r²SCAN+rVV10": {"on_each_member's_sign": {"agree": 4, "disagree": 0}, "on_each_pair's_order": {"agree": 6, "disagree": 0}, "mean_difference": 0.728, "mean_absolute_difference_as_percent_of_the_mean_size": 6.5, "mean_absolute_difference_in_changes_between_members_as_percent_of_their_mean_size": 3.3}, "LDA against r²SCAN+rVV10": {"on_each_member's_sign": {"agree": 4, "disagree": 0}, "on_each_pair's_order": {"agree": 6, "disagree": 0}, "mean_difference": 0.43, "mean_absolute_difference_as_percent_of_the_mean_size": 3.9, "mean_absolute_difference_in_changes_between_members_as_percent_of_their_mean_size": 2.0}}}, {"quantity": "the wurtzite phase's e33, in C/m²", "methods_and_checks": ["DFT, for one domain at 0 K, from structures that the learned potential PET-MAD proposed. Each functional has its own relaxations. Against measurements, the constants e of stress-free cells in r²SCAN+rVV10 had errors of −13 to +24% (14 values) in AlN and its alloys."], "members": [{"member": "n = 0 (Al48N48)", "r²SCAN+rVV10": 1.51, "r²SCAN": 1.47, "PBEsol": 1.59, "LDA": 1.65}, {"member": "n = 4 (Al44Y4N48)", "r²SCAN+rVV10": 1.71, "r²SCAN": 1.66, "PBEsol": 1.8, "LDA": 1.87}, {"member": "n = 8 (Al40Y8N48)", "r²SCAN+rVV10": 1.79, "r²SCAN": 1.74, "PBEsol": 1.91, "LDA": 1.98}, {"member": "n = 16 (Al32Y16N48)", "r²SCAN+rVV10": 2.1, "r²SCAN": 2.04, "PBEsol": 2.23, "LDA": 2.31}], "agreement": {"margin": 0.015, "all methods": {"on_each_member's_sign": {"agree": 4, "disagree": 0}, "on_each_pair's_order": {"agree": 6, "disagree": 0}}, "r²SCAN against r²SCAN+rVV10": {"on_each_member's_sign": {"agree": 4, "disagree": 0}, "on_each_pair's_order": {"agree": 6, "disagree": 0}, "mean_difference": -0.05, "mean_absolute_difference_as_percent_of_the_mean_size": 2.8, "mean_absolute_difference_in_changes_between_members_as_percent_of_their_mean_size": 3.2}, "PBEsol against r²SCAN+rVV10": {"on_each_member's_sign": {"agree": 4, "disagree": 0}, "on_each_pair's_order": {"agree": 6, "disagree": 0}, "mean_difference": 0.105, "mean_absolute_difference_as_percent_of_the_mean_size": 5.9, "mean_absolute_difference_in_changes_between_members_as_percent_of_their_mean_size": 9.7}, "LDA against r²SCAN+rVV10": {"on_each_member's_sign": {"agree": 4, "disagree": 0}, "on_each_pair's_order": {"agree": 6, "disagree": 0}, "mean_difference": 0.175, "mean_absolute_difference_as_percent_of_the_mean_size": 9.8, "mean_absolute_difference_in_changes_between_members_as_percent_of_their_mean_size": 13.0}}}, {"quantity": "the wurtzite phase's d33 with its plane clamped, in pm/V", "methods_and_checks": ["DFT, for one domain at 0 K, from structures that the learned potential PET-MAD proposed. Each functional has its own relaxations. Against measurements, the constants d of stress-free cells in r²SCAN+rVV10 had errors of −22 to +28% (9 values) in AlN and its alloys."], "members": [{"member": "n = 0 (Al48N48)", "r²SCAN+rVV10": 3.93, "r²SCAN": 3.82, "PBEsol": 4.48, "LDA": 4.44}, {"member": "n = 4 (Al44Y4N48)", "r²SCAN+rVV10": 5.2, "r²SCAN": 5.06, "PBEsol": 5.99, "LDA": 5.94}, {"member": "n = 8 (Al40Y8N48)", "r²SCAN+rVV10": 6.15, "r²SCAN": 5.98, "PBEsol": 7.18, "LDA": 7.13}, {"member": "n = 16 (Al32Y16N48)", "r²SCAN+rVV10": 9.25, "r²SCAN": 9.01, "PBEsol": 10.75, "LDA": 10.62}], "agreement": {"margin": 0.05, "all methods": {"on_each_member's_sign": {"agree": 4, "disagree": 0}, "on_each_pair's_order": {"agree": 6, "disagree": 0}}, "r²SCAN against r²SCAN+rVV10": {"on_each_member's_sign": {"agree": 4, "disagree": 0}, "on_each_pair's_order": {"agree": 6, "disagree": 0}, "mean_difference": -0.165, "mean_absolute_difference_as_percent_of_the_mean_size": 2.7, "mean_absolute_difference_in_changes_between_members_as_percent_of_their_mean_size": 2.5}, "PBEsol against r²SCAN+rVV10": {"on_each_member's_sign": {"agree": 4, "disagree": 0}, "on_each_pair's_order": {"agree": 6, "disagree": 0}, "mean_difference": 0.967, "mean_absolute_difference_as_percent_of_the_mean_size": 15.8, "mean_absolute_difference_in_changes_between_members_as_percent_of_their_mean_size": 18.3}, "LDA against r²SCAN+rVV10": {"on_each_member's_sign": {"agree": 4, "disagree": 0}, "on_each_pair's_order": {"agree": 6, "disagree": 0}, "mean_difference": 0.9, "mean_absolute_difference_as_percent_of_the_mean_size": 14.7, "mean_absolute_difference_in_changes_between_members_as_percent_of_their_mean_size": 16.7}}}, {"quantity": "the wurtzite phase's thickness coupling kt², in %", "methods_and_checks": ["DFT, for one domain at 0 K, from structures that the learned potential PET-MAD proposed. Each functional has its own relaxations. Against measurements, the coupling of stress-free cells in r²SCAN+rVV10 had errors of −4 to +94% (7 values) in AlN and its alloys."], "members": [{"member": "n = 0 (Al48N48)", "r²SCAN+rVV10": 6.8, "r²SCAN": 6.5, "PBEsol": 7.6, "LDA": 8.0}, {"member": "n = 4 (Al44Y4N48)", "r²SCAN+rVV10": 8.9, "r²SCAN": 8.4, "PBEsol": 10.0, "LDA": 10.5}, {"member": "n = 8 (Al40Y8N48)", "r²SCAN+rVV10": 9.9, "r²SCAN": 9.3, "PBEsol": 11.3, "LDA": 11.9}, {"member": "n = 16 (Al32Y16N48)", "r²SCAN+rVV10": 13.7, "r²SCAN": 13.0, "PBEsol": 15.7, "LDA": 16.3}], "agreement": {"margin": 0.15, "all methods": {"on_each_member's_sign": {"agree": 4, "disagree": 0}, "on_each_pair's_order": {"agree": 6, "disagree": 0}}, "r²SCAN against r²SCAN+rVV10": {"on_each_member's_sign": {"agree": 4, "disagree": 0}, "on_each_pair's_order": {"agree": 6, "disagree": 0}, "mean_difference": -0.525, "mean_absolute_difference_as_percent_of_the_mean_size": 5.3, "mean_absolute_difference_in_changes_between_members_as_percent_of_their_mean_size": 6.0}, "PBEsol against r²SCAN+rVV10": {"on_each_member's_sign": {"agree": 4, "disagree": 0}, "on_each_pair's_order": {"agree": 6, "disagree": 0}, "mean_difference": 1.32, "mean_absolute_difference_as_percent_of_the_mean_size": 13.5, "mean_absolute_difference_in_changes_between_members_as_percent_of_their_mean_size": 18.0}, "LDA against r²SCAN+rVV10": {"on_each_member's_sign": {"agree": 4, "disagree": 0}, "on_each_pair's_order": {"agree": 6, "disagree": 0}, "mean_difference": 1.85, "mean_absolute_difference_as_percent_of_the_mean_size": 18.8, "mean_absolute_difference_in_changes_between_members_as_percent_of_their_mean_size": 21.2}}}, {"quantity": "the wurtzite phase's C33, in GPa", "methods_and_checks": ["DFT, for one domain at 0 K, from structures that the learned potential PET-MAD proposed. Each functional has its own relaxations. Against measurements, the stiffness of stress-free cells in r²SCAN+rVV10 had errors of −16 to +14% (19 values) in AlN and its alloys."], "members": [{"member": "n = 0 (Al48N48)", "r²SCAN+rVV10": 384.0, "r²SCAN": 384.0, "PBEsol": 354.0, "LDA": 371.0}, {"member": "n = 4 (Al44Y4N48)", "r²SCAN+rVV10": 329.0, "r²SCAN": 328.0, "PBEsol": 301.0, "LDA": 315.0}, {"member": "n = 8 (Al40Y8N48)", "r²SCAN+rVV10": 291.0, "r²SCAN": 291.0, "PBEsol": 265.0, "LDA": 278.0}, {"member": "n = 16 (Al32Y16N48)", "r²SCAN+rVV10": 227.0, "r²SCAN": 227.0, "PBEsol": 208.0, "LDA": 218.0}], "agreement": {"margin": 1.5, "all methods": {"on_each_member's_sign": {"agree": 4, "disagree": 0}, "on_each_pair's_order": {"agree": 6, "disagree": 0}}, "r²SCAN against r²SCAN+rVV10": {"on_each_member's_sign": {"agree": 4, "disagree": 0}, "on_each_pair's_order": {"agree": 6, "disagree": 0}, "mean_difference": -0.25, "mean_absolute_difference_as_percent_of_the_mean_size": 0.1, "mean_absolute_difference_in_changes_between_members_as_percent_of_their_mean_size": 0.6}, "PBEsol against r²SCAN+rVV10": {"on_each_member's_sign": {"agree": 4, "disagree": 0}, "on_each_pair's_order": {"agree": 6, "disagree": 0}, "mean_difference": -25.8, "mean_absolute_difference_as_percent_of_the_mean_size": 8.4, "mean_absolute_difference_in_changes_between_members_as_percent_of_their_mean_size": 6.9}, "LDA against r²SCAN+rVV10": {"on_each_member's_sign": {"agree": 4, "disagree": 0}, "on_each_pair's_order": {"agree": 6, "disagree": 0}, "mean_difference": -12.2, "mean_absolute_difference_as_percent_of_the_mean_size": 4.0, "mean_absolute_difference_in_changes_between_members_as_percent_of_their_mean_size": 2.9}}}]}